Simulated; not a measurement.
{"series": "Core levels after adsorption of the fluoromethanes on fluorinated monoclinic HfO₂(001), with 7.6 bridging F per nm²", "what_changes": "the number of F", "about": "These values are gathered from the members' own records, and the series may have further members that aren't given here. A pair of members is compared in the methods that have both. The methods disagree on it if two put it in opposite orders, each by more than any stated margin, and it's otherwise too close to tell if one is within that margin. Signs are counted likewise. A percentage is null where the mean size is within the margin. Agreement between methods doesn't show that they're right.", "quantities": [{"quantity": "F 1s binding energy from the clean face's vacuum level, in eV", "methods_and_checks": ["Plane-wave PAW DFT in VASP 6.6.1, as the difference of total energies with and without a core hole, corrected on a surface for the hole's periodic images. Each functional takes the same structure, which r²SCAN+rVV10 in our DFT code relaxed, mostly from a learned potential's proposal. Each element's binding energies are tied to one measured line, so the functionals' agreement on their size shows little, and it's their changes between members that test them. The runs have a frozen core, and on our test molecules r²SCAN's 2p shifts of Al, Si, P and S were on average 6 to 7% larger than all-electron PySCF's, by up to 0.6 eV, and some metals' were off by as large a share or more. A small shift whose initial- and final-state parts nearly cancel can be off by a larger one. A member with unlike atoms of an element gives the sort that its note names. Unless the quantity names an element, that atom can be of another element from one member to the next, as the one that binds comes first. Outside metals each face has its own zero, its vacuum level, so a change of binding energy between faces includes that of their potentials, and spectra wouldn't show it as it stands. Members can differ in their site and coverage, and their own records have the known errors."], "members": [{"member": "CHF3", "note": "1s of F in CHF3, bonded to C, and to Hf of the surface; its sort is unchecked against measurements", "r²SCAN": 693.9, "HSE06": 693.91, "PBEsol": 693.78}, {"member": "CF4", "note": "1s of F in CF4, bonded to C, and to Hf of the surface; its sort is unchecked against measurements", "r²SCAN": 694.87, "HSE06": 694.91, "PBEsol": 694.69}], "agreement": {"margin": 0.1, "all methods": {"on_each_member's_sign": {"agree": 2, "disagree": 0}, "on_each_pair's_order": {"agree": 1, "disagree": 0}}, "HSE06 against r²SCAN": {"on_each_member's_sign": {"agree": 2, "disagree": 0}, "on_each_pair's_order": {"agree": 1, "disagree": 0}, "mean_difference": 0.025, "mean_absolute_difference_as_percent_of_the_mean_size": 0.0, "mean_absolute_difference_in_changes_between_members_as_percent_of_their_mean_size": 3.1}, "PBEsol against r²SCAN": {"on_each_member's_sign": {"agree": 2, "disagree": 0}, "on_each_pair's_order": {"agree": 1, "disagree": 0}, "mean_difference": -0.15, "mean_absolute_difference_as_percent_of_the_mean_size": 0.0, "mean_absolute_difference_in_changes_between_members_as_percent_of_their_mean_size": 6.2}}}, {"quantity": "shift of the named atom's line from the free molecule's, in eV", "methods_and_checks": ["Plane-wave PAW DFT in VASP 6.6.1, as the difference of total energies with and without a core hole, corrected on a surface for the hole's periodic images. Each functional takes the same structure, which r²SCAN+rVV10 in our DFT code relaxed, mostly from a learned potential's proposal. Each element's binding energies are tied to one measured line, so the functionals' agreement on their size shows little, and it's their changes between members that test them. The runs have a frozen core, and on our test molecules r²SCAN's 2p shifts of Al, Si, P and S were on average 6 to 7% larger than all-electron PySCF's, by up to 0.6 eV, and some metals' were off by as large a share or more. A small shift whose initial- and final-state parts nearly cancel can be off by a larger one. A member with unlike atoms of an element gives the sort that its note names. Unless the quantity names an element, that atom can be of another element from one member to the next, as the one that binds comes first. Outside metals each face has its own zero, its vacuum level, so a change of binding energy between faces includes that of their potentials, and spectra wouldn't show it as it stands. Members can differ in their site and coverage, and their own records have the known errors."], "members": [{"member": "CHF3", "note": "1s of F in CHF3, bonded to C, and to Hf of the surface; counted from free CHF3's F bonded to C; its sort is unchecked against measurements", "r²SCAN": -0.66, "HSE06": -0.66, "PBEsol": -0.77}, {"member": "CF4", "note": "1s of F in CF4, bonded to C, and to Hf of the surface; counted from free CF4's F bonded to C; its sort is unchecked against measurements", "r²SCAN": -0.52, "HSE06": -0.51, "PBEsol": -0.64}], "agreement": {"margin": 0.1, "all methods": {"on_each_member's_sign": {"agree": 2, "disagree": 0}, "on_each_pair's_order": {"agree": 1, "disagree": 0}}, "HSE06 against r²SCAN": {"on_each_member's_sign": {"agree": 2, "disagree": 0}, "on_each_pair's_order": {"agree": 1, "disagree": 0}, "mean_difference": 0.005, "mean_absolute_difference_as_percent_of_the_mean_size": 0.8, "mean_absolute_difference_in_changes_between_members_as_percent_of_their_mean_size": 7.1}, "PBEsol against r²SCAN": {"on_each_member's_sign": {"agree": 2, "disagree": 0}, "on_each_pair's_order": {"agree": 1, "disagree": 0}, "mean_difference": -0.115, "mean_absolute_difference_as_percent_of_the_mean_size": 19.5, "mean_absolute_difference_in_changes_between_members_as_percent_of_their_mean_size": 7.1}}}, {"quantity": "C 1s binding energy from the clean face's vacuum level, in eV", "methods_and_checks": ["Plane-wave PAW DFT in VASP 6.6.1, as the difference of total energies with and without a core hole, corrected on a surface for the hole's periodic images. Each functional takes the same structure, which r²SCAN+rVV10 in our DFT code relaxed, mostly from a learned potential's proposal. Each element's binding energies are tied to one measured line, so the functionals' agreement on their size shows little, and it's their changes between members that test them. The runs have a frozen core, and on our test molecules r²SCAN's 2p shifts of Al, Si, P and S were on average 6 to 7% larger than all-electron PySCF's, by up to 0.6 eV, and some metals' were off by as large a share or more. A small shift whose initial- and final-state parts nearly cancel can be off by a larger one. A member with unlike atoms of an element gives the sort that its note names. Unless the quantity names an element, that atom can be of another element from one member to the next, as the one that binds comes first. Outside metals each face has its own zero, its vacuum level, so a change of binding energy between faces includes that of their potentials, and spectra wouldn't show it as it stands. Members can differ in their site and coverage, and their own records have the known errors."], "members": [{"member": "CHF3", "note": "1s of C in CHF3, bonded to H and 3 F; its own record has a doubt; its sort is unchecked against measurements. Its energy was slow to settle, probably as electrons drifted into a level that the hole pulls down, so every functional's value may include some or all of that transfer.", "HSE06": 298.48, "PBEsol": 297.91}, {"member": "CF4", "note": "1s of C in CF4, bonded to 4 F; its sort is unchecked against measurements", "r²SCAN": 301.4, "HSE06": 301.7, "PBEsol": 300.99}]}, {"quantity": "shift from the substrate's own line, of a surface atom that the species has changed, in eV", "methods_and_checks": ["Plane-wave PAW DFT in VASP 6.6.1, as the difference of total energies with and without a core hole, corrected on a surface for the hole's periodic images. Each functional takes the same structure, which r²SCAN+rVV10 in our DFT code relaxed, mostly from a learned potential's proposal. Each element's binding energies are tied to one measured line, so the functionals' agreement on their size shows little, and it's their changes between members that test them. The runs have a frozen core, and on our test molecules r²SCAN's 2p shifts of Al, Si, P and S were on average 6 to 7% larger than all-electron PySCF's, by up to 0.6 eV, and some metals' were off by as large a share or more. A small shift whose initial- and final-state parts nearly cancel can be off by a larger one. A member with unlike atoms of an element gives the sort that its note names. Unless the quantity names an element, that atom can be of another element from one member to the next, as the one that binds comes first. Outside metals each face has its own zero, its vacuum level, so a change of binding energy between faces includes that of their potentials, and spectra wouldn't show it as it stands. Members can differ in their site and coverage, and their own records have the known errors."], "members": [{"member": "CHF3", "note": "4f7/2 of surface Hf bonded to 4 O and 2 F, and to F of the species; its sort is unchecked against measurements", "r²SCAN": 0.23, "HSE06": 0.25, "PBEsol": 0.24}, {"member": "CF4", "note": "4f7/2 of surface Hf bonded to 4 O and 2 F, and to F of the species; its sort is unchecked against measurements", "r²SCAN": 0.23, "HSE06": 0.24, "PBEsol": 0.23}], "agreement": {"margin": 0.1, "all methods": {"on_each_member's_sign": {"agree": 2, "disagree": 0}, "on_each_pair's_order": {"agree": 0, "disagree": 0, "too_close_to_tell": 1}}, "HSE06 against r²SCAN": {"on_each_member's_sign": {"agree": 2, "disagree": 0}, "on_each_pair's_order": {"agree": 0, "disagree": 0, "too_close_to_tell": 1}, "mean_difference": 0.015, "mean_absolute_difference_as_percent_of_the_mean_size": 6.5, "mean_absolute_difference_in_changes_between_members_as_percent_of_their_mean_size": null}, "PBEsol against r²SCAN": {"on_each_member's_sign": {"agree": 2, "disagree": 0}, "on_each_pair's_order": {"agree": 0, "disagree": 0, "too_close_to_tell": 1}, "mean_difference": 0.005, "mean_absolute_difference_as_percent_of_the_mean_size": 2.2, "mean_absolute_difference_in_changes_between_members_as_percent_of_their_mean_size": null}}}]}